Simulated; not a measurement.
{"formula": "VPd2Au", "space_group": "Cmcm", "property": "orbital make-up of the electronic states", "method": {"name": "r²SCAN, with Löwdin's projections of the states", "program": "our DFT code", "known_error": "In our tests on 61 crystals, our DFT code and VASP agreed within 0.05 eV on a centre and 1 point on a share nine times in ten, but another choice of orbitals often changes a share by 10 to 60% of itself, and typically moves a centre by 0.1 eV, or by 0.3 for an early metal's d and 0.7 for a metal's p."}, "notes": ["Our DFT code projects the states on free atoms' orbitals, made orthogonal by Löwdin's method, and our own script averages over energy, so counts and shares are approximate.", "A shell's centre is the mean energy of the middle 80% of its filled states, over all its element's atoms, and its marks are the means around their 10% and 90% points. Its count includes its share of the bonds, so a formally empty shell has one too.", "Energies are from the Fermi level, and states are counted down to −12 eV, or −17 for V 3d. A shell may have gaps between its marks, so its centre is a mean and needn't be a level. Weight in a distant band can pull a mark far out, and the centre too.", "Densities of states are of both spins, and are converged to about 5%, except beside narrow peaks and in dips. Those at the Fermi level are averaged over about 0.1 eV, so beside a steep edge they take in its tail.", "The rest of the states lies in shells that aren't named, such as most elements' outer s, or in no orbital, as between the atoms. Most metals' empty p shells aren't projected on, so their neighbours' counts and shares take in part of that weight.", "These states are calculated without spin–orbit coupling, which would split Au 5d.", "The remaining notes are on the crystal's structure and ground state.", "r²SCAN can give a metal moments that are too large, or that the real one lacks, and can choose the wrong order."], "structure": {"cell": {"a": 5.593, "b": 9.538, "c": 4.592}, "sites": [["V", "4c", 0, 0.1607, 0.25], ["Pd", "8g", 0.2459, 0.914, 0.25], ["Au", "4c", 0, 0.6654, 0.25]], "relaxed_in": "r²SCAN", "starting_structure": "a calculated one from the Alexandria database"}, "values": {"filled_shells": {"V 3d": {"electrons_per_atom": 3.7, "centre_eV": -1.84, "lower_mark_eV": -5.0, "upper_mark_eV": -0.2}, "Pd 4d": {"electrons_per_atom": 9.3, "centre_eV": -3.13, "lower_mark_eV": -5.5, "upper_mark_eV": -1.3}, "Au 5d": {"electrons_per_atom": 9.6, "centre_eV": -5.0, "lower_mark_eV": -6.1, "upper_mark_eV": -2.3}}, "states_at_the_fermi_level_per_eV_per_atom": 0.69, "mean_states_per_eV_per_atom_in_ranges_from_the_fermi_level": {"−1.5 to 0 eV": 0.88, "−0.3 to 0 eV": 0.65, "0 to 0.3 eV": 0.95, "0 to 1.5 eV": 0.74}, "shares_at_the_fermi_level_percent": {"V 3d": 60, "Pd 4d": 23, "Au 5d": 5, "the rest": 12}, "states_at_the_fermi_level_per_eV_per_atom_of_its_element": {"V 3d": 1.65, "Pd 4d": 0.32, "Au 5d": 0.13}}, "ground_state": {"method": "r²SCAN", "program": "our DFT code", "energy_above_hull_meV_per_atom": 0, "magnetic_order": "antiferromagnetic"}, "notes_on_the_results": {"notes": ["Within 1.5 eV of the Fermi level the density of states, per eV and atom and averaged over about 0.1 eV, is highest (1.25) at −1.20 eV. Within 1.5 eV of the Fermi level it is lowest (0.50) at +0.80 eV."]}, "run_times": {"this_property": ["Our DFT code, r²SCAN single point with density of states (8 atoms, 8×8×8 k-mesh, 14×14×14 k-mesh for the density of states, spin-polarised): 2.5 min on 16 vCPUs (Intel Xeon)."]}}